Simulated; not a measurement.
{"film": "amorphous InGaZnO₄ (cooled at 3 K/ps)", "defect": "one added H", "method": "Plane-wave PAW DFT in VASP 6.6.1, with the potentials In_d, Ga_d_GW, Zn, O and H, at 450 eV, in a periodic amorphous cell of about 72 metal atoms, made self-consistent at the one k-point (¼, ¼, ¼). Each run begins with a rough one in PBEsol, which in a charged cell gives a BRMIX warning, as it starts from neutral atoms. Every run is a single point at a structure that r²SCAN relaxed in our DFT code, in a cell that a learned potential had quenched. A defect's structure is a minimum from a search about one site. It needn't be the lowest there, nor its charge the stable one. The cell has one defect for about 100 O, and a uniform background cancels any charge. Its O are matched to the perfect film's by the least movement, which also names any vacant site, and a distance from the defect is from the nearest of that site and its H. r²SCAN and LAK are meta-GGAs, and HSE06 is a screened hybrid. A shift is a core electron's binding energy, as XPS sees it, less its element's mean in the perfect cell. An initial-state shift has no hole, and is that of the depth of r²SCAN's 1s level, for the metals too. A shift with the hole comes from the cost in total energy of taking an electron from one atom's O 1s, In 3d, Ga 2p or Zn 2p shell and out of the cell, while the valence electrons relax, without spin, and the atoms and the other core electrons are held. That cost less the 1s level's depth is set against its mean over eight O, or two atoms of that metal, drawn at random from the perfect cell, and the difference is added to the initial-state shift. A defect's cell is aligned with the perfect one on the levels of the half of the atoms that lie furthest from the defect. The atoms described are any hydroxyl's O, the nearest metal to any H on metal and, where electrons are trapped, the nearby metal or pair of metals whose spheres gain most s electrons in r²SCAN. Beside an H, those must also match the metals that hold the electrons in our DFT code. If that leaves no O or no metal, the most changed one is added, which is that within 4 Å whose 1s level the defect moves most, up or down. In, Ga and Zn count as bonded to O within 2.65, 2.35 and 2.5 Å, and to H within 2.45, 2.2 and 2.25, and H to O within 1.3.", "film's_making": "The film is modelled by 8 cubic, periodic and stoichiometric cells of 168 atoms, with no surface and no hydrogen of their own. A learned potential cooled each from a melt, at 3 K/ps from 1,900 to 700 K, at no pressure. r²SCAN relaxed the cells to zero pressure, though a cube keeps a shear stress of about 1 GPa, and aged them: it put a vacancy (neutral, and +2) or a proton at each O, or a hydride beside each metal atom, relaxed, undid that and relaxed again, and kept any form that was over 0.04 eV lower with no O–O or metal–metal bond. A wider search can still find lower ones. A sputtered or ALD film isn't made so, and its structure may differ.", "known_errors": "An initial-state shift can have the wrong sign beside a defect: in our first 450 or so defects, r²SCAN's hole added 0.4 to 1.0 eV at a hydroxyl, and took 0.3 to 1.0 eV from a metal with trapped electrons, 0.2 ± 0.1 from a hydride's metal and 0.1 ± 0.2 from an O beside a vacancy. Beside a charged defect that was alone, with no free carriers, the shifts would be roughly 0.2 eV higher for each positive charge and lower for each negative one, which can be 100% of them, and that isn't added. The few drawn atoms leave the zero of the shifts with a hole unsure by about 0.04 eV, or 8% of a shift of 0.5 eV. In five defects' cells, a cutoff of 600 eV or four k-points moved r²SCAN's shifts by at most 0.01 eV, or 2% of their mean size. Between gases, such shifts were within about 5% of those of PySCF with all electrons, though each metal had only two or three gases. No larger cell was tried, and no second code has repeated a film.", "lab_check": "Against hydroxyls' measured O 1s shifts in eight crystalline hydroxides and oxyhydroxides, r²SCAN's were 14% (0.16 eV) off on average, mostly too small, which passes our bar of 25%. LAK's and HSE06's were 12% off. In amorphous InGaZnO₄, ZnGa₂O₄ and ZnAl₂O₄, seven separations of O 1s from a metal's line, less the same in that metal's own oxide, were 92% (0.23 eV) off in r²SCAN, which misses that bar, though the sources themselves scatter by 0.1 to 0.3 eV. The shifts of metal–metal bonds in GaSe and InSe had the right sign and were 33% too small, but are too few for a test. No shift at a vacancy or a hydride was checked.", "series": "XPS shifts: added H atoms in amorphous InGaZnO₄ (cooled at 3 K/ps)", "cell": {"name": "cell 2, site 92", "atoms_with_no_defect": "In24 Ga24 Zn24 O96", "side_Å": 12.95, "film's_density_g/cm³": 5.88}, "charge": "−1", "hydrogen_is": "H on metal", "atoms_within_4_Å_of_the_defect_or_described_below,_by_their_numbers_in_this_cell,_xyz_in_Å": "H 168: 0.00 0.00 0.00; Ga 25: -0.12 0.90 -1.29; Zn 48: -0.83 -0.20 1.85; O 108: 1.96 -1.26 -0.28; O 72: -0.99 2.39 -0.50; O 92: -2.50 -0.78 -0.32; Ga 41: 2.24 -0.59 1.39; O 103: 0.91 -0.22 2.63; Ga 45: 0.82 -2.63 -0.71; O 148: -1.39 0.45 -2.53; O 83: -2.26 1.01 1.73; Zn 56: -2.76 1.22 -0.14; O 160: 1.19 1.77 -2.16; O 86: -0.31 -2.41 -2.12; Zn 66: 0.29 3.36 0.54; In 23: -2.15 -1.48 -2.21; O 110: 0.21 -3.50 0.76; O 116: -1.99 -1.69 2.51; O 151: 3.35 0.82 1.14", "about_this_form": ["This form came from a search for H on metal, which usually isn't the lowest at this charge: in r²SCAN a hydroxyl beside a metal–metal bond is often lower."], "atoms": [{"line": "O 1s of atom 108", "is": "the most changed O within 4 Å", "neighbours_(and_how_many_O_each_metal_has)": "Ga at 1.82 Å (4 O), Ga at 1.84 Å (4 O), In at 2.23 Å (6 O)", "from_the_defect_Å": 2.35, "in_the_perfect_film": "Ga at 1.90 Å (4 O), Ga at 1.91 Å (4 O), Ga at 1.92 Å (4 O)", "moved_from_there_Å": 1.43, "initial-state_shift_in_r²SCAN_eV": -0.22, "of_which_the_change_from_the_perfect_film_eV": -1.21, "shift_with_the_hole_eV": {"r²SCAN": -0.01, "LAK": -0.01, "HSE06": 0.0}}, {"line": "Ga 2p of atom 25", "is": "the nearest metal to an H on metal", "neighbours": "O at 1.79, 1.83 and 1.89 Å; H at 1.58 Å; nearest metal Zn at 2.90 Å", "from_the_defect_Å": 1.58, "in_the_perfect_film": "O at 1.79, 1.83, 1.90 and 1.91 Å; nearest metal Zn at 2.98 Å", "moved_from_there_Å": 0.22, "initial-state_shift_in_r²SCAN_eV": -0.01, "of_which_the_change_from_the_perfect_film_eV": -0.22, "shift_with_the_hole_eV": {"r²SCAN": -0.21, "LAK": -0.22, "HSE06": -0.2}}], "other_atoms_within_4_Å": {"columns": "the atom (and its neighbours), its distance from the defect in Å, its initial-state shift in r²SCAN, and the change in that from the perfect film, in eV", "rows": ["Zn 48 (3 O and 1 H, was 4 O) 2.04 0.53 0.17", "O 72 (GaZn3) 2.63 0.35 -0.36", "O 92 (In2Zn) 2.64 -0.43 0.04", "Ga 41 (4 O) 2.71 -0.07 -0.52", "O 103 (GaZn2, was InGaZn2) 2.79 0.41 -0.22", "Ga 45 (4 O) 2.85 0.02 0.01", "O 148 (In2Ga) 2.92 -0.18 -0.06", "O 83 (InZn2, was In2Zn2) 3.02 -0.43 -0.13", "Zn 56 (4 O) 3.02 -0.06 0.03", "O 160 (InGaZn) 3.03 -0.28 0.08", "O 86 (In2Ga) 3.22 0.02 0.23", "Zn 66 (4 O) 3.41 0.43 -0.09", "In 23 (4 O) 3.42 0.03 0.09", "O 110 (GaZn3) 3.59 0.38 0.08", "O 116 (In2Zn2) 3.62 0.38 0.03", "O 151 (InGa2) 3.63 -0.25 -0.17"]}, "initial-state_shifts_in_r²SCAN_of_the_cell's_96_O": {"mean_change_from_the_perfect_film_of_the_11_within_4_Å_eV": -0.15, "greatest_eV": {"here": 0.86, "at_the_same_sites_in_the_perfect_film": 0.99}, "number_over_+0.8_eV": {"here": 2, "at_the_same_sites_in_the_perfect_film": 5}}, "rough_addition_to_the_shifts_beside_the_defect_if_it_were_alone,_with_no_background_or_free_carriers,_as_a_point_charge_in_the_film's_calculated_static_permittivity_eV": -0.2, "mean_seconds_for_one_hole_on_16_vCPUs,_with_the_last_two_starting_from_r²SCAN's_orbitals": {"the start in PBEsol": 270, "r²SCAN": 380, "LAK": 434, "HSE06": 2516}, "run_times": ["r²SCAN ground state, with core levels and field gradients, in VASP, 2 runs (168 to 169 atoms): 735 to 777 s each on 16 vCPUs (AMD EPYC, Intel Xeon).", "single points with a core hole in r²SCAN, then LAK, then HSE06, in VASP, 2 runs (169 atoms): 3,408 to 3,794 s each on 16 vCPUs (AMD EPYC, Intel Xeon).", "LAK ground state, with core levels and field gradients, in VASP (169 atoms): 661 s on 16 vCPUs (Intel Xeon).", "HSE06 ground state, with core levels and field gradients, in VASP (169 atoms): 1,975 s on 16 vCPUs (Intel Xeon)."]}